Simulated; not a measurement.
{"formula": "AgZnVO4", "space_group": "I-4", "property": "electronic permittivity and Born charges", "method": {"name": "HSE06 perturbation theory, with the ions held, on the structure from r²SCAN", "program": "dft", "known_error": "In our tests of HSE06 on 19 crystals without moments, the electronic permittivity was typically 2% from the measured one, and at worst 35% too low."}, "notes": ["The indices and the reflectance, at normal incidence, hold well below the gap and above the vibrations, and the polarisability is by Clausius and Mossotti's relation. A single permittivity is a mean over directions, and the single index and the reflectance follow from the mean electronic permittivity. The principal indices are listed lowest first, and the birefringence is their spread.", "Tensors have x along a and y in the plane of a and b, and a Born tensor is that of the atom at its site's listed position, with a row for each direction of the field.", "The structure's stability wasn't tested in HSE06.", "The remaining notes are on the crystal's structure and ground state.", "r²SCAN puts Cu's and Ag's filled d levels too high, so such a compound's gap is typically 0.8 to 1.5 eV too narrow, and can close."], "values": {"electronic_permittivity": 3.53, "refractive_index": 1.88, "principal_refractive_indices": [1.852, 1.852, 1.93], "birefringence": 0.078, "reflectance_below_the_gap": 0.093, "electronic_polarisability_Å3_per_formula_unit": 11.7, "electronic_permittivity_tensor": [[3.43, 0, 0], [0, 3.43, 0], [0, 0, 3.73]], "born_charges_e": [{"site": "Ag", "mean": 1.21, "tensor": [[1.23, 0.17, 0], [-0.17, 1.23, 0], [0, 0, 1.18]]}, {"site": "Zn", "mean": 2.41, "tensor": [[2.35, -0.53, 0], [0.53, 2.35, 0], [0, 0, 2.53]]}, {"site": "V", "mean": 4.0, "tensor": [[3.71, 0.17, 0], [-0.17, 3.71, 0], [0, 0, 4.59]]}, {"site": "O", "mean": -1.91, "tensor": [[-1.44, 0.45, -0.76], [0.36, -2.2, 1.12], [-0.79, 1.23, -2.08]]}]}, "structure": {"cell": {"a": 5.113, "c": 8.162}, "sites": [["Ag", "2a", 0, 0, 0], ["Zn", "2b", 0, 0, 0.5], ["V", "2c", 0, 0.5, 0.25], ["O", "8g", 0.1582, 0.2746, 0.3704]], "relaxed_in": "r²SCAN", "starting_structure": "a calculated one from the Alexandria database"}, "ground_state": {"method": "r²SCAN", "program": "dft", "energy_above_hull_meV_per_atom": 19, "magnetic_order": "none"}, "run_times": {"this_property": ["HSE06 single point (7 atoms, 4×4×4 k-mesh): 10 s on 16 vCPUs (AMD EPYC).", "HSE06 DFPT permittivity and Born charges with their ground state (7 atoms, 4×4×4 k-mesh, further k-points of its own for the field's response): 32 s on 16 vCPUs (AMD EPYC).", "Together these used 11 vCPU-minutes."]}}